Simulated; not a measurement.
{"formula": "Ni11As8", "space_group": "P4_12_12", "property": "optical response and colour of a metal", "method": {"name": "r²SCAN", "program": "dft", "known_error": "In our tests on 21 metals, its reflectance near 633 nm missed the measured one by 4 percentage points in the median, but by 19 to 28 in copper, TiN and AuAl₂, and in an earlier test by 38 in VN."}, "notes": ["The spectrum is that of independent particles, without local fields or spin–orbit coupling. The free electrons' damping isn't calculated, but taken as 0.1 eV. The transitions between bands are smeared by 0.1 eV, and their lifetimes, which would smooth peaks and dips, are left out.", "A reflectance is a flat surface's at normal incidence, and the colour is that of its mirror reflection in daylight. They and ε are means over polarisations. The film is free-standing and has that mean ε, and the sunlight is AM1.5G. The sphere is far smaller than the wavelength, and a value for a range is a mean over photon energy.", "The lowest plasmon is taken as the first energy at which ε₁ rises through zero with an ε₂ under 2, or under 5 if that zero is sharp. The strongest peak of energy loss can lie far higher. Over 8 eV ε₁ often grazes zero, so the plasmon can be many eV wide, and another zero could have counted. Its energy hasn't been tested against measurement."], "structure": {"cell": {"a": 6.822, "c": 21.788}, "sites": [["Ni", "4a", 0.1231, 0.1231, 0], ["Ni", "8b", 0.0631, 0.123, 0.3278], ["Ni", "8b", 0.0704, 0.6269, 0.3279], ["Ni", "8b", 0.1238, 0.6267, 0.9818], ["Ni", "8b", 0.1269, 0.8191, 0.0784], ["Ni", "8b", 0.1232, 0.6893, 0.672], ["As", "4a", 0.3784, 0.3784, 0], ["As", "4a", 0.8705, 0.8705, 0], ["As", "8b", 0.1237, 0.6258, 0.8749], ["As", "8b", 0.1241, 0.1243, 0.1218], ["As", "8b", 0.1217, 0.3706, 0.2501]], "relaxed_in": "r²SCAN", "starting_structure": "a measured one from the Crystallography Open Database"}, "values": {"unscreened_plasma_energy_of_free_electrons_eV": 1.9, "least_unscreened_plasma_energy_over_polarisations_eV": 1.09, "polarisation_of_plasmon_and_onset": "across c", "lowest_plasmon_eV": 20.14, "interband_onset_eV": null, "reflectance_percent": {"450 nm": 47, "550 nm": 54, "633 nm": 58, "650 nm": 59}, "permittivity_at_633_nm": {"ε1": -4.6, "ε2": 19}, "interband_ε2": {"0.5 eV": 80, "0.75 eV": 62, "1 eV": 49, "1.25 eV": 41, "1.5 eV": 28, "2 eV": 19, "3 eV": 13, "5 eV": 11}, "plasmonic_quality_−ε1/ε2_at_633_nm": 0.24, "colour_CIELAB": {"L*": 78, "a*": 2, "b*": 7, "C*": 7}, "sunlight_absorbed_by_an_opaque_piece_percent": 40, "daylight_through_a_10_nm_film_percent": 27, "width_of_hyperbolic_range_eV": 0.0, "absorption_of_a_small_sphere_in_water_um2_per_um3": {"400 to 700 nm": 17, "700 to 1350 nm": 4.5}, "mean_interband_ε2_from_800_to_2500_nm": 50}, "ground_state": {"method": "r²SCAN", "program": "dft", "energy_above_hull_meV_per_atom": 0, "magnetic_order": "none"}, "notes_on_the_results": {"notes": ["The free electrons' plasma energy is 1.90 eV (2.2 across c and 1.1 along c). The plasmon is given for light polarised across c, where the crystal conducts best. That polarisation's ε₁ first rises through zero at 3.21 eV, but with an ε₂ of 12 that is too damped to count as a plasmon. The lowest zero that is sharp, or has little loss, is the plasmon at 20.14 eV.", "For light polarised across c, the ε₂ of the transitions between bands is already over 1 at 0.3 eV, the lowest energy that is looked at, so no onset is given. A clear window, in which it stays under 1 just above the plasmon, is looked for only where the plasmon lies under 5 eV.", "At 633 nm, depending on the polarisation, it reflects 57% across c and 60% along c, a contrast of 3 points.", "The absorption of a small sphere of it in water has no strong, clear peak between 0.5 and 5 eV, but rises to 48 μm² per μm³ by 5 eV. The sphere's plasmon needs ε₁ near −3.5 and a small ε₂.", "From 0.3 eV, the lowest energy that is looked at, to 1.10 eV, ε₁ is negative for one polarisation and positive for another, and that is the widest of several such stretches. But to count as hyperbolic it has to be larger in size than ε₂ in both, and no such range is 0.05 eV wide. Within that stretch it comes nearest at 0.51 eV, where ε is −30 + 88i across c and 23 + 66i along c."]}, "run_times": {"this_property": ["r²SCAN single point with independent-particle optics (76 atoms, 64 k-points, 16-point k-mesh for the optics, 1,176 bands, k·p interpolation between the k-points): 21 min on 16 vCPUs (Intel Xeon)."]}}